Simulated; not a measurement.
{"formula": "SrRh2B2N", "space_group": "I4/mmm", "property": "surface energy and work function", "of": {"face": "(1 0 1)", "termination": "half a plane of Sr, with Rh at 0.90 Å beneath it as cut"}, "method": {"name": "r²SCAN on a slab", "program": "dft", "known_error": "In our r²SCAN tests, work functions were 0.2 eV too low on average and up to 0.7 (37 faces of 16 crystals), and five elements' mean surface energies within 21% of measurement; compounds' are untested."}, "notes": ["The surface stress is rough: in our test on one face of a metal, it went from 0.8 to 1.9 N/m with the mesh and the thickness.", "The cut leaves half of one plane on each side, and a face that ends in a whole plane can have very different values.", "The cut breaks 9.6 Rh–B (2.22 Å), 9.6 Rh–Rh (2.72 Å) and 9.6 Sr–N (2.72 Å) bonds per nm², for the two new faces together.", "The slab is bare and stoichiometric. A learned potential (PET-OMat) chose its cut and starting positions, from which r²SCAN relaxed it. A reconstruction may have been missed, and no other thickness was tried."], "values": {"surface_energy_J_per_m2": 1.7, "work_function_eV": 2.65, "tensile_surface_stress_averaged_over_directions_N_per_m": 2.2, "outer_atoms_move_out_from_slab_middle_A": {"Sr": -0.11}}, "structure": {"cell": {"a": 3.851, "c": 10.154}, "sites": [["Sr", "2a", 0, 0, 0], ["Rh", "4d", 0, 0.5, 0.25], ["B", "4e", 0, 0, 0.3588], ["N", "2b", 0, 0, 0.5]], "relaxed_in": "r²SCAN", "starting_structure": "a calculated one, made by putting other elements into a structure from the Materials Project or the Crystallography Open Database and relaxing it with the learned potential PET-OMat", "slab": {"atoms": 48, "thickness_A": 14.4, "surface_cell": {"a": 5.76, "b": 7.7, "gamma": 70.5}}}, "ground_state": {"method": "r²SCAN", "program": "dft", "energy_above_hull_meV_per_atom": 0, "magnetic_order": "none"}, "run_times": {"this_property": ["The learned potential PET-OMat, first guess at the structure, which DFT may not use (6 atoms): 14 s on 4 vCPUs (Intel Xeon).", "The learned potential PET-OMat, screening and relaxations of candidate slabs, 3 runs (at most 112 atoms): from 44 s (1 face) to 3.9 min (12 faces) on 16 vCPUs (AMD EPYC), summing to 5.5 min.", "r²SCAN relaxation in a fixed cell, 3 runs (cell with vacuum): from 19 s (30 atoms, 49 k-points, 5 steps) to 2.1 min (48 atoms, 35 k-points, 5 steps) on 16 vCPUs, summing to 3.3 min.", "r²SCAN single point, 5 runs: from 14 s (12 atoms, 1,300 k-points) to 2.6 min (48 atoms, 80 k-points, cell with vacuum) on 16 vCPUs, summing to 4.4 min.", "r²SCAN single point (6 atoms, 2,800 k-points): 1.8 min on 4 vCPUs (Intel Xeon).", "Together these used 3.7 vCPU-hours.", "These runs were for 3 cuts of its faces together."]}}